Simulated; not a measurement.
{"formula": "Au4Al", "space_group": "P2_13", "property": "phonon-limited electrical resistivity", "method": {"name": "Harmonic phonons and their coupling to the electrons by linear response in r²SCAN, without spin–orbit coupling, and then the Boltzmann equation, whose result our own script scales to the converged plasma energy", "program": "dft", "known_error": "In our tests it gave 0.35 to 1.6 times the measured resistivities of 37 compounds, and typically 0.85 times."}, "notes": ["The mesh of phonons stands for a supercell 12 Å wide. The electrons' smearing of 0.4 eV, with which the phonons were calculated, can hide a weak charge-density wave. For the sums over the Fermi surface, the phonons and their coupling were interpolated onto a much denser mesh.", "The wire is a square one along an edge of the cubic cell, whose walls scatter every electron diffusely. Wires in other directions may differ: in our two tests on cubic metals, they gave up to 7% more in NiAl, and about twice as much in ReO₃.", "In our tests on 20 superconductors, λ in r²SCAN was typically 1.5 times the value inferred from experiment.", "The remaining notes are on the crystal's structure and ground state.", "The measured crystal that matches it was made under high pressure, and may be only metastable at normal pressure."], "caution": "Some of these results are doubtful; see the notes after them.", "structure": {"cell": {"a": 6.977}, "sites": [["Au", "4a", 0.0666, 0.0666, 0.0666], ["Au", "12b", 0.0346, 0.8628, 0.6984], ["Al", "4a", 0.686, 0.686, 0.686]], "relaxed_in": "r²SCAN", "starting_structure": "a measured one from the Crystallography Open Database"}, "values": {"resistivity_300K_microohm_cm": 49, "resistivity_rise_300K_percent_per_K": 0.34, "resistivity_77K_microohm_cm": 11, "resistivity_of_8nm_wire_along_best_of_three_axes_300K_microohm_cm": 74, "current_weighted_mean_free_path_300K_nm": 5.2, "drude_lifetime_300K_fs": 7.3, "electronic_thermal_conductivity_by_wiedemann_franz_300K_W_per_m_K": 15, "plasma_energy_eV": 3.7, "root_mean_square_fermi_speed_1e6_m_per_s": 0.52, "states_of_both_spins_at_fermi_level_per_eV_per_atom": 0.34, "electron_phonon_coupling_lambda": 0.64, "transport_electron_phonon_coupling": 0.66, "phonon_energy_below_which_half_of_the_transport_coupling_lies_meV": 6.1, "phonon_energy_below_which_half_of_the_resistivity_at_77K_lies_meV": 5.5}, "measured": ["Measured on Au4Al (cubic): resistivity 37.5 μΩ cm.", "Measured on Au4Al (cubic, P4132): resistivity 37.5 μΩ cm."], "ground_state": {"method": "r²SCAN", "program": "dft", "energy_above_hull_meV_per_atom": 0, "magnetic_order": "none"}, "notes_on_the_results": {"notes": ["The density of states is averaged over much less than 0.1 eV, and a mean over that range differs from it.", "In μΩ cm, the resistivity is 1207 times the transport coupling, λ_tr, over the square of the plasma energy in eV, times 0.98 for how fully 300 K excites the phonons, and times 0.87 for the rest: the current favours the states that scatter least, and the bands change within kT of the Fermi level. The rise with temperature and the value at 77 K are by Ziman's formula, which at 77 K lay 10 to 80% above the full Boltzmann equation in our tests.", "The mean free path isn't scaled to the converged plasma energy, and its convergence with the mesh for the Fermi surface wasn't checked. With an eighth of the points on the mesh for the Fermi surface, the resistivity comes out within 1%, and the wire's differs by under 1%. The density of states on the mesh for the Fermi surface is 8% above the converged one, so λ is probably about as much too high. The figure that is given for the states at the Fermi level is the converged one, and not the mesh's. There were 2 runs, in which the phonons' mesh, the k-points and the Fermi surface's mesh stood for supercells of the following widths. At 12, 36 and 97 Å, the Fermi surface wasn't well resolved, and λ was 0.64. The run at 12, 36 and 145 Å gave this result. The phonons' own mesh wasn't refined. At q = (0.5, 0, 0) and q = (0.5, 0.5, 0.5) in the reciprocal axes of the cell that is given, where a distortion would double the primitive cell, the phonons are merely interpolated, so an instability there could be missed.", "The Fermi level lies on a narrow peak, where the density of states is 40% above its mean over about 0.2 eV either way. The smeared phonons don't feel that peak, and scattering would wash it out, so λ may be too high. Spin–orbit coupling is left out, which may matter with Au."]}, "run_times": {"this_property": ["r²SCAN single point, 2 runs (20 atoms): 17 s (32 k-points) and 81 s (250 k-points) on 4 vCPUs (Intel Xeon).", "r²SCAN relaxation (20 atoms, 108 k-points, 3 steps): 7 s on 16 vCPUs (AMD EPYC).", "r²SCAN DFPT electron–phonon coupling with its ground state, Boltzmann resistivity and Eliashberg equations, 2 runs (20 atoms, 108 k-points, 4-point q-mesh): 90 min (6,912-point fine k- and q-mesh) and 93 min (2,048-point fine k- and q-mesh) on 60 vCPUs (Intel Xeon).", "Together these used 183 vCPU-hours."]}}